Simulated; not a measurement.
{"formula": "Sr2AuZn", "space_group": "P2_1/m", "property": "electric field gradients and quadrupole couplings", "method": {"name": "r²SCAN", "program": "dft", "known_error": "These runs use's own PAW data, which differ from the ground state's."}, "notes": ["The gradients are for atoms at rest. Vzz is the tensor's principal value of largest size. A coupling is the size of eQVzz/h, for the isotope's tabulated quadrupole moment Q (Stone, IAEA, INDC(NDS)-0833, 2021). A site's number counts its element's sites in the structure's order.", "Spin–orbit coupling is left out, which can move the gradients at and beside Au. In our tests it moved some heavy elements' by next to nothing, and Bi's in Bi₂Se₃ by over half."], "caution": "Some of these results are doubtful; see the notes after them.", "structure": {"cell": {"a": 6.261, "b": 4.566, "c": 8.974, "beta": 109.03}, "sites": [["Sr", "2e", 0.2075, 0.25, 0.4269], ["Sr", "2e", 0.7193, 0.25, 0.9309], ["Au", "2e", 0.1626, 0.25, 0.7809], ["Zn", "2e", 0.656, 0.25, 0.2794]], "relaxed_in": "r²SCAN", "starting_structure": "a calculated one from the Alexandria database"}, "values": {"sites": {"Sr1": {"Vzz_1e21_V_per_m2": -2.45, "asymmetry": 0.49, "isotope": "87Sr", "quadrupole_coupling_size_MHz": 18.1, "highest_NQR_line_MHz": 2.95}, "Sr2": {"Vzz_1e21_V_per_m2": -1.97, "asymmetry": 0.03, "isotope": "87Sr", "quadrupole_coupling_size_MHz": 14.5, "highest_NQR_line_MHz": 2.42}, "Au": {"Vzz_1e21_V_per_m2": 14.3, "asymmetry": 0.98, "isotope": "197Au", "quadrupole_coupling_size_MHz": 189, "highest_NQR_line_MHz": 108}, "Zn": {"Vzz_1e21_V_per_m2": 4.28, "asymmetry": 0.59, "isotope": "67Zn", "quadrupole_coupling_size_MHz": 12.6, "highest_NQR_line_MHz": 3.57}}}, "ground_state": {"method": "r²SCAN", "program": "dft", "energy_above_hull_meV_per_atom": 5, "magnetic_order": "none"}, "notes_on_the_results": {"notes": ["At Au, a coarser mesh of k-points changes the gradient by 5%.", "By Löwdin's projections in the DFT code, Au's d orbitals hold 9.71 electrons, and dxy + dx²−y² − (dxz + dyz)/2 − dz² is 0.00, with z along the axis of Vzz. These counts move charge from anions to cations, so they compare only between sites with like neighbours, and to about 0.03 electron. A positive imbalance makes Vzz more positive, but uneven p orbitals, which aren't counted, often outweigh it.", "The gradient at Au is less sure than the known error says. Those of linear gold(I) were 11 to 38% too small, and those of square-planar gold(III) up to 1.9 mm/s off, most of all where the measured one is near zero.", "At Sr1, Sr2 and Zn, a coarser mesh of k-points may change the gradient by up to a quarter, or by 0.04 × 10²¹ V/m² where it is small.", "Where the asymmetry is near 1, Vzz's sign and axis say little."]}, "run_times": {"this_property": ["r²SCAN single point with electric field gradients (8 atoms, 1,584 k-points): 49 s on 16 vCPUs (Intel Xeon).", "r²SCAN single point with electric field gradients on a coarser k-mesh as a check (8 atoms, 756 k-points): 51 s on 4 vCPUs (Intel Xeon).", "r²SCAN single point (8 atoms, 378 k-points): 16 s on 16 vCPUs (AMD EPYC).", "Together these used 21 vCPU-minutes."]}}